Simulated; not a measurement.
{"formula": "C4H8ErNO8", "space_group": "P2_1", "property": "orbital make-up of the electronic states", "method": {"name": "r²SCAN+rVV10, with Löwdin's projections of the states", "program": "our DFT code", "known_error": "In our tests on 61 crystals, our DFT code and VASP agreed within 0.05 eV on a centre and 1 point on a share nine times in ten, but another choice of orbitals often changes a share by 10 to 60% of itself, and typically moves a centre by 0.1 eV, or by 0.3 for an early metal's d and 0.7 for a metal's p."}, "notes": ["Our DFT code projects the states on free atoms' orbitals, made orthogonal by Löwdin's method, and our own script averages over energy, so counts and shares are approximate.", "A shell's centre is the mean energy of the middle 80% of its filled states, over all its element's atoms, and its marks are the means around their 10% and 90% points. Its count includes its share of the bonds, so a formally empty shell has one too.", "What a shell has below the lowest energy that is counted, as in the 2s bands of N, O and F, is left out, so its count can be short.", "Energies are from the valence-band top, and states are counted down to −12 eV. A shell may have gaps between its marks, so its centre is a mean and needn't be a level. Weight in a distant band can pull a mark far out, and the centre too.", "The shares of the highest filled and the lowest empty state are means over any states that are degenerate with them. Those within 0.3 eV can differ, since a flatter band nearby can outweigh that state.", "The rest of the states lies in shells that aren't named, such as most elements' outer s, or in no orbital, as between the atoms. Most metals' empty p shells aren't projected on, so their neighbours' counts and shares take in part of that weight.", "The d shell of Er is wide enough to take in part of the neighbours' states, so its weight in the filled states can be too high.", "The remaining notes are on the crystal's structure and ground state.", "Er is calculated as trivalent, with its 4f electrons held in the core, so their moment and levels are left out. Its PAW file is pslibrary's, regenerated with an added f projector that was set by agreement with VASP.", "The gap in r²SCAN+rVV10 is usually too narrow, but the 4f levels that are left out, above all Pr's and Tb's, can really lie inside a wide gap, and make the real one narrower still."], "values": {"filled_shells": {"N 2p": {"electrons_per_atom": 4.2, "centre_eV": -7.15, "lower_mark_eV": -7.7, "upper_mark_eV": -5.3}, "H 1s": {"electrons_per_atom": 0.6, "centre_eV": -6.09, "lower_mark_eV": -9.0, "upper_mark_eV": -0.6}, "Er 5d": {"electrons_per_atom": 1.2, "centre_eV": -4.01, "lower_mark_eV": -7.6, "upper_mark_eV": -0.8}, "C 2p": {"electrons_per_atom": 2.0, "centre_eV": -5.69, "lower_mark_eV": -8.8, "upper_mark_eV": -3.7}, "O 2p": {"electrons_per_atom": 4.7, "centre_eV": -2.86, "lower_mark_eV": -6.9, "upper_mark_eV": -0.5}}, "shares_within_0.3_eV_of_the_valence_band_top_percent": {"O 2p": 82, "H 1s": 10, "C 2p": 3, "Er 5d": 1, "the rest": 4}, "shares_within_0.3_eV_of_the_conduction_band_bottom_percent": {"C 2p": 52, "O 2p": 32, "Er 5d": 9, "H 1s": 1, "the rest": 6}, "shares_of_the_highest_filled_state_percent": {"O 2p": 77, "H 1s": 11, "C 2p": 4, "Er 5d": 2, "the rest": 5}, "shares_of_the_lowest_empty_state_percent": {"C 2p": 50, "O 2p": 27, "Er 5d": 14, "H 1s": 2, "the rest": 7}}, "structure": {"cell": {"a": 6.482, "b": 7.34, "c": 8.619, "beta": 92.83}, "sites": [["N", "2a", 0.0646, -0.0026, 0.1662], ["H", "2a", 0.0535, 0.8571, 0.1561], ["H", "2a", 0.078, 0.5541, 0.8524], ["H", "2a", 0.1051, 0.7851, 0.4298], ["H", "2a", 0.1085, 0.031, 0.2802], ["H", "2a", 0.1679, 0.0534, 0.0915], ["H", "2a", 0.2039, 0.3993, 0.2523], ["H", "2a", 0.4437, 0.6056, 0.6317], ["H", "2a", 0.515, 0.9106, 0.0761], ["Er", "2a", 0.3057, 0.0514, 0.7125], ["C", "2a", 0.0377, 0.7331, 0.5352], ["C", "2a", 0.1918, 0.5458, 0.2269], ["C", "2a", 0.4275, 0.4624, 0.5952], ["C", "2a", 0.463, 0.3017, 0.0091], ["O", "2a", 0.0145, 0.6088, 0.188], ["O", "2a", 0.1036, 0.115, 0.4797], ["O", "2a", 0.1081, 0.7926, 0.6632], ["O", "2a", 0.3162, 0.3617, 0.6748], ["O", "2a", 0.3504, 0.6419, 0.2379], ["O", "2a", 0.341, 0.1742, 0.9682], ["O", "2a", 0.4427, 0.8129, 0.8608], ["O", "2a", 0.4799, 0.911, 0.5219]], "relaxed_in": "r²SCAN+rVV10", "starting_structure": "a measured one from the Crystallography Open Database"}, "ground_state": {"method": "r²SCAN+rVV10", "program": "our DFT code", "energy_above_hull_meV_per_atom": 111, "magnetic_order_without_4f_moments": "none"}, "run_times": {"this_property": ["Our DFT code, r²SCAN+rVV10 single point with density of states (44 atoms, 48 k-points, 504-point k-mesh for the density of states): 2.1 min on 16 vCPUs (AMD EPYC)."]}}